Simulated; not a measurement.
{"formula": "C13H17N3O", "space_group": "P2_1", "property": "effective masses", "method": {"name": "r²SCAN+rVV10 without spin–orbit coupling or phonons, as the bare bands' conductivity masses, averaged over each edge's carriers at 300 K", "program": "The DFT code and BoltzTraP2 26.3.1"}, "notes": ["A carrier's mass is the harmonic mean over directions.", "The distance to the next band is the least at one k-point, among the states within 0.1 eV of the edge.", "A density-of-states mass gives the effective density of states at 300 K, and can lie under the conductivity mass where a band isn't parabolic.", "Values are capped at 50 mₑ. A heavier mass is only rough, and the interpolation's noise can make it far too light.", "Coordinates of k are in the reciprocal axes of the conventional cell.", "The remaining notes are on the crystal's structure and ground state.", "In a crystal of molecules, the gap in r²SCAN+rVV10 was typically 35 to 45% narrower than by G₀W₀ in our tests."], "values": {"electron_mass_mₑ": 9.3, "electron_masses_by_direction_mₑ": {"along b": 4.0, "at 9° from the normal to the ab plane": 18, "at 9° from a": "over 50"}, "electron_density_of_states_mass_mₑ": 7.1, "effective_density_of_conduction_states_at_300_K_per_cm3": 4.8e+20, "conduction_bottom_at": "zone-boundary point k = (0.5, 0, −0.5)", "distance_to_the_next_conduction_band_eV": 0.08, "hole_mass_mₑ": 11, "hole_masses_by_direction_mₑ": {"at 12° from the normal to the bc plane": 8.0, "along b": 8.4, "at 12° from c": 27}, "hole_density_of_states_mass_mₑ": 10, "effective_density_of_valence_states_at_300_K_per_cm3": 8.2e+20, "valence_top_at": "zone-boundary point k = (0.5, 0.5, 0)", "distance_to_the_next_valence_band_eV": 0.0}, "structure": {"cell": {"a": 6.316, "b": 8.515, "c": 10.793, "beta": 93.47}, "sites": [["C", "2a", 0.0432, 0.0036, 0.3395], ["C", "2a", 0.1066, 0.3967, 0.8504], ["C", "2a", 0.14, 0.3058, 0.0348], ["C", "2a", 0.1345, 0.4513, 0.7305], ["C", "2a", 0.0994, 0.8908, 0.1055], ["C", "2a", 0.2439, 0.5613, 0.3507], ["C", "2a", 0.246, 1, 0.2927], ["C", "2a", 0.237, 0.8006, 0.9016], ["C", "2a", 0.2787, 0.942, 0.1751], ["C", "2a", 0.3224, 0.9545, 0.8531], ["C", "2a", 0.4039, 0.5768, 0.2526], ["C", "2a", 0.3882, 0.8765, 0.6431], ["C", "2a", 0.4426, 0.3648, 0.45], ["H", "2a", 0.0236, 0.0481, 0.4322], ["H", "2a", 0.122, 0.4744, 0.321], ["H", "2a", 0.2043, 0.2614, 0.1232], ["H", "2a", 0.167, 0.674, 0.3658], ["H", "2a", 0.1663, 0.7279, 0.827], ["H", "2a", 0.1891, 0.0271, 0.8142], ["H", "2a", 0.2896, 0.4549, 0.693], ["H", "2a", 0.2639, 0.959, 0.6067], ["H", "2a", 0.3222, 0.608, 0.1637], ["H", "2a", 0.3214, 0.2788, 0.4187], ["H", "2a", 0.3147, 0.7613, 0.6528], ["H", "2a", 0.3803, 0.043, 0.3502], ["H", "2a", 0.3664, 0.7344, 0.949], ["H", "2a", 0.3967, 0.0206, 0.9308], ["H", "2a", 0.4351, 0.9345, 0.1393], ["H", "2a", 0.5123, 0.3283, 0.5401], ["H", "2a", 0.5148, 0.6736, 0.2783], ["O", "2a", 0.3436, 0.5131, 0.4663], ["N", "2a", 0.0728, 0.8289, 0.9876], ["N", "2a", 0.2533, 0.344, 0.9413], ["N", "2a", 0.4812, 0.9301, 0.763]], "relaxed_in": "r²SCAN+rVV10", "starting_structure": "a measured one from the Crystallography Open Database"}, "ground_state": {"method": "r²SCAN+rVV10", "program": "dft", "energy_above_hull_meV_per_atom": 177, "magnetic_order": "none"}, "notes_on_the_results": {"notes": ["Electrons, whose edge lies at the zone-boundary point k = (0.5, 0, −0.5): 4.01 mₑ along b, 18.4 at 9° from the normal to the ab plane and 56 at 9° from a, with a harmonic mean of 9.34. Their density-of-states mass, with all bands and valleys, is 7.14 mₑ. At the edge's own wavevector, the next band lies 0.30 eV higher. Among the states within 0.1 eV of the edge, that vertical distance falls to about 0.08 eV.", "Two bands meet at the valence top, to within 5 meV.", "The remaining notes are on the crystal's structure and ground state.", "Its volume ends 6% smaller than in the measured structure from which it began. The calculation leaves out thermal and zero-point expansion."], "on_the_method": {"known_error": "We have no test on crystals of molecules or on bands as narrow as its electrons' and holes', whose masses depend strongly on the functional, and whose real carriers often hop as small polarons."}}, "run_times": {"this_property": ["r²SCAN+rVV10 single point with band energies, 6 runs (68 atoms, 24 k-points): from 11 s (bands at 1 k-point) to 2.1 min (bands at 320 k-points) on 16 vCPUs, summing to 4.8 min.", "BoltzTraP2, band interpolation and Boltzmann transport (68 atoms, 6 bands, 389 irreducible k-points): 3 s on 4 vCPUs (Intel Xeon).", "Together these used 78 vCPU-minutes."]}}